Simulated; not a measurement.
{"formula": "GeO2", "space_group": "P4_2/mnm", "property": "a dopant's or impurity's charge states, levels and formation energy", "of": {"defect": "K on Ge's site"}, "series": ["Guests on Ge's site in GeO2 (P4_2/mnm)", "K on Ge's site in different crystals"], "results": {"r²SCAN": {"method": {"name": "r²SCAN supercell at one k-point, searched from several starting structures in PBEsol, corrected for its size, and set against HSE06's band edges, with the energies of the states that are stable or nearly so from a larger supercell of 234 atoms", "program": "VASP 6.6.1 for the supercells and the alignment of the band edges, and our DFT code for the host's permittivities, gap in HSE06 and competing phases, with our own scripts for the search, the relaxations and the size correction", "known_error": "As it's run here, against 16 measured levels of s and p elements on a site (12 in Si or Ge), this method was 0.09 eV off on average, or 7% of the gap (34% at worst), where guessing mid-gap is 31% off. That passed our mark. It gave no value for 2 more. The tests of the method as it's run here weren't blind: the calculation, and our rules for which values count, were refined after results on those cases had been seen, though nothing was fitted to them. Localised holes have come out as much as 0.8 eV too deep, which for Zn in Ga₂O₃ was 108% of the measured depth. Formation energies were checked only for 8 interstitial 3d metals in Si, and were 0.43 eV (16%) from measured ones on average, and mostly too low.", "formation_energies": "They are VASP's, all lowered by 0.40 eV, which is our DFT code's difference from it on single points at a charge of −3, each with its own elements. That is because VASP's PAW files here are lighter. The codes' difference can change with the guest's valence and bonds, so at another charge most of that shift may not apply."}, "values": {"host_band_gap_in_HSE06_eV": 3.76, "stable_charges": null, "transition_levels": [{"charges": "-1/-2", "above_valence_band_eV": null, "below_conduction_band_eV": null}, {"charges": "-2/-3", "rests_on": "the carrier's orbital in the distorted cell without it, which avoids self-interaction", "above_valence_band_eV": 2.37, "below_conduction_band_eV": 1.39, "kind": "hole localised at the defect"}], "formation_energy_with_fermi_level_at_valence_band_top_eV": {"-1": null, "-2": 13.33, "-3": 15.7}, "formation_energy_with_fermi_level_in_mid_gap_eV": 9.58, "growth_for_these_energies": {"favours_the_defect": "most", "chemical_potentials_from_elements_at_0_K_eV": {"K": -3.05, "Ge": -3.25}, "in_equilibrium_with": ["O₂ gas at 1000 K and 1 bar", "solid K₄Ge₉O₂₀ from the Materials Project"]}, "unpaired_electrons": {"-2": 1, "-3": 0}, "capture_of_a_carrier": {"charge_before": -2, "captures": "electron", "zero_phonon_line_eV": 1.39, "relaxation_energy_eV": 1.15, "mean_phonon_energy_meV": 64, "huang_rhys_factor": 18.1, "classical_barrier_to_nonradiative_capture_eV": 0.01, "emission_peak_if_radiative_eV": null, "emission_width_at_300_K_eV": null}}, "bader_charges": {"method": "Bader's partition of r²SCAN's density in our DFT code, on VASP's structures and spins, in units of e. They are usually much smaller than formal charges.", "by_the_cell's_charge": {"+2": {"guest": 0.81, "atom_that_it_replaces": 2.61, "nearest_neighbours": [{"element": "O", "count": 6, "mean_charge": -0.89, "in_the_perfect_crystal": -1.3}]}, "−3": {"guest": 0.77, "atom_that_it_replaces": 2.61, "nearest_neighbours": [{"element": "O", "count": 6, "mean_charge": -1.32, "in_the_perfect_crystal": -1.3}]}}}, "second_code": {"method": "Our DFT code repeated the stable states in r²SCAN as single points on VASP's structures and spins, with its own PAW files and its own energies of the elements. It then searched each for a lower electronic state, with the spin free and the atoms held. The structures, the band edges, any change in a larger supercell and any hydrogen-like estimate are taken from the first calculation, so those aren't checked. For a localised carrier only the closed shell at its structure was repeated, since its energy is taken from that.", "levels_above_valence_band": {"(−2/−3)": {"VASP_eV": 2.37, "dft_eV": 2.27, "difference_as_percent_of_the_gap": -2.4}}, "formation_energy_from_the_elements_in_mid_gap": {"VASP_eV": 10.17, "dft_eV": 9.78, "difference_as_percent": -3.9}, "search_by_charge": {"+2": "It found no state more than 0.05 eV lower.", "−3": "It found no state more than 0.05 eV lower."}}}, "HSE06": {"method": {"name": "HSE06 supercell at one k-point, with the atoms relaxed from where r²SCAN left them after a search in PBEsol, and from its own state with a further hole, and corrected for its size, with r²SCAN's changes of energy in a larger supercell of 234 atoms", "program": "Our DFT code, after the semilocal runs in VASP 6.6.1, with our own scripts for the search, the relaxations and the size correction", "known_error": "As it's run here, against 18 measured levels of s and p elements on a site (13 in Si or Ge), this method was 0.08 eV off on average, or 9% of the gap (36% at worst), and mostly too high, where guessing mid-gap is 32% off. That passed our mark. The tests of the method as it's run here weren't blind: the calculation, and our rules for which values count, were refined after results on those cases had been seen, though nothing was fitted to them. It usually binds a localised hole less deeply than the study in r²SCAN does."}, "values": {"host_band_gap_eV": 3.78, "stable_charges": [2, -1, -2, -3], "further_charges_may_be_stable": true, "transition_levels": [{"charges": "+2/-1", "above_valence_band_eV": 0.9, "below_conduction_band_eV": 2.88}, {"charges": "-1/-2", "above_valence_band_eV": 1.53, "below_conduction_band_eV": 2.25}, {"charges": "-2/-3", "above_valence_band_eV": 1.76, "below_conduction_band_eV": 2.01}], "capture_of_a_carrier": {"charge_before": -2, "captures": "electron", "zero_phonon_line_eV": 2.01, "relaxation_energy_eV": 1.43, "mean_phonon_energy_meV": 61, "huang_rhys_factor": 23.3, "classical_barrier_to_nonradiative_capture_eV": 0.06, "emission_peak_if_radiative_eV": null, "emission_width_at_300_K_eV": null}}}, "DD-RSH-CAM": {"method": {"name": "DD-RSH-CAM supercell at one k-point, with the atoms relaxed from where r²SCAN left them after a search in PBEsol, and from its own state with a further hole, and corrected for its size, with r²SCAN's changes of energy in a larger supercell of 234 atoms", "program": "Our DFT code, after the semilocal runs in VASP 6.6.1, with our own scripts for the search, the relaxations and the size correction", "known_error": "As it's run here, against 16 measured levels of s and p elements on a site (13 in Si or Ge), this method was 0.10 eV off on average, or 10% of the gap (42% at worst), and mostly too high, where guessing mid-gap is 31% off. That passed our mark. It gave no value for 2 more. The tests of the method as it's run here weren't blind: the calculation, and our rules for which values count, were refined after results on those cases had been seen, though nothing was fitted to them. Localised holes have come out over 1 eV too deep, which for Li in MgO is over 150% of the measured depth."}, "values": {"host_band_gap_eV": 5.19, "stable_charges": [3, 2, -1, -2, -3], "further_charges_may_be_stable": true, "transition_levels": [{"charges": "+3/+2", "above_valence_band_eV": 1.09, "below_conduction_band_eV": 4.1}, {"charges": "+2/-1", "above_valence_band_eV": 1.81, "below_conduction_band_eV": 3.38}, {"charges": "-1/-2", "above_valence_band_eV": 2.73, "below_conduction_band_eV": 2.46}, {"charges": "-2/-3", "above_valence_band_eV": 2.85, "below_conduction_band_eV": 2.34}], "capture_of_a_carrier": {"charge_before": -2, "captures": "hole", "zero_phonon_line_eV": 2.73, "relaxation_energy_eV": 1.46, "mean_phonon_energy_meV": 59, "huang_rhys_factor": 24.7, "classical_barrier_to_nonradiative_capture_eV": 0.28, "emission_peak_if_radiative_eV": 1.27, "emission_width_at_300_K_eV": 0.76}}}}, "formation_energy_from_the_elements_in_mid_gap": {"about": "The guest comes from its element at 0 K, and any atom that it replaces returns to its own, so no compound limits their chemical potentials. The Fermi level is in the middle of HSE06's gap, and each method has its own lowest charge there. The elements have r²SCAN's structures and magnetic orders in each method, but for weak moments and moves worth under 0.05 eV, and any change that r²SCAN found in a larger supercell is added in each, unless the notes on HSE06 say otherwise. Unless it's noted otherwise, the r²SCAN and rev-vdW-DF2 values are VASP's, shifted by our DFT code's difference from it on single points in r²SCAN. The HSE06 value comes from the same code and supercells as its levels, with no dispersion forces. The rev-vdW-DF2 value comes from single points in VASP on r²SCAN's structures and spins, at each charge within 0.5 eV of the lowest in r²SCAN. HSE06's and rev-vdW-DF2's formation energies haven't been checked against measurements. The charge in mid-gap is −2 in r²SCAN, −3 in HSE06. The shift of VASP's values is 0.40 eV downwards.", "r²SCAN": {"program": "VASP, shifted towards our DFT code", "charge": -2, "energy_eV": 9.78}, "HSE06": {"program": "our DFT code", "charge": -3, "energy_eV": 10.11, "by_charge_with_fermi_level_at_valence_band_top_eV": {"+2": 9.78, "−1": 12.48, "−2": 14.01, "−3": 15.78}}, "rev-vdW-DF2": {"no_value": "In r²SCAN the state in mid-gap has a localised carrier that this functional isn't expected to hold, so it wasn't run."}, "agreement": {"on_the_sign": "they agree", "spread_eV": 0.33, "spread_as_percent_of_the_mean_size": 3}}, "explaining_quantities": {"about": "These are for the first supercell, and the charges that came out stable, except those whose energy is only an estimate. Each functional relaxes from the last one's structure, and stops once it's predicted to gain under 8 meV more (16 in r²SCAN, after its first step), so distances may be a few hundredths of an Å off its own minimum, or still the last one's. One k-point can split bonds that should be equal, by as much as 6% for a soft centre in a narrow gap, and so a splitting of that size doesn't show a real distortion. A guest's move off its site may be false too. Orbitals are Kohn–Sham ones at the supercell's one k-point, which misses the band edges, and count from that functional's own valence-band top with no correction for the cell's charge, so they aren't transition levels. The nearest atoms needn't all be bonded.", "host_band_edges_on_r²SCAN's_structure_with_the_mean_potentials_aligned": {"r²SCAN": {"valence_band_top_eV": 0.0, "conduction_band_bottom_eV": 2.48}, "HSE06": {"valence_band_top_eV": -0.94, "conduction_band_bottom_eV": 2.82}}, "host_static_permittivity_in_r²SCAN_principal_values": [10.5, 14.3, 14.3], "r²SCAN": {"moments_and_shares": "within VASP's atomic spheres", "nearest_atoms_of_the_replaced_atom_Å": {"O": [1.88, 1.88, 1.88, 1.88, 1.9, 1.9]}, "by_charge": {"+2": {"is_settled": false, "nearest_atoms_Å": {"O": [2.21, 2.22, 2.25, 2.31, 2.36, 2.64, 2.71, 2.76]}, "guest_off_its_site_Å": 0.84, "largest_move_of_a_host_atom_Å": 1.24, "the_cell's_moment_μB": 1, "moment_on_the_guest_μB": 0.01, "highest_filled_orbital": {"eV": -0.03, "percent_on_the_guest": 1}, "lowest_empty_orbital": {"eV": 0.8, "percent_on_the_guest": 3}}, "-2": {"is_settled": false, "nearest_atoms_Å": {"O": [2.11, 2.16, 2.16, 2.23, 2.32, 2.39]}, "guest_off_its_site_Å": 0.51, "largest_move_of_a_host_atom_Å": 0.63, "percent_of_the_trapped_carrier_on_the_guest": 13}, "-3": {"is_settled": false, "nearest_atoms_Å": {"O": [2.17, 2.17, 2.17, 2.2, 2.35, 2.35]}, "guest_off_its_site_Å": 0.42, "largest_move_of_a_host_atom_Å": 0.54, "the_cell's_moment_μB": 0, "highest_filled_orbital": {"eV": 0.58, "percent_on_the_guest": 11}, "lowest_empty_orbital": {"eV": 3.72, "percent_on_the_guest": 0}}}}, "HSE06": {"moments_and_shares": "Hirshfeld's and Voronoi's, in our DFT code", "nearest_atoms_of_the_replaced_atom_Å": {"O": [1.88, 1.88, 1.88, 1.88, 1.91, 1.91]}, "by_charge": {"+2": {"nearest_atoms_Å": {"O": [2.23, 2.25, 2.27, 2.34, 2.34, 2.68, 2.71, 2.74]}, "guest_off_its_site_Å": 0.86, "largest_move_of_a_host_atom_Å": 1.3, "the_cell's_moment_μB": 1, "moment_on_the_guest_μB": 0.02, "highest_filled_orbital": {"eV": -0.05, "percent_on_the_guest": 0}, "lowest_empty_orbital": {"eV": 2.71, "percent_on_the_guest": 2}}, "-1": {"nearest_atoms_Å": {"O": [2.16, 2.16, 2.18, 2.24, 2.34, 2.35]}, "guest_off_its_site_Å": 0.48, "the_cell's_moment_μB": 2, "moment_on_the_guest_μB": 0.1, "highest_filled_orbital": {"eV": 0.04, "percent_on_the_guest": 0}, "lowest_empty_orbital": {"eV": 2.25, "percent_on_the_guest": 4}}, "-2": {"nearest_atoms_Å": {"O": [2.12, 2.18, 2.18, 2.23, 2.32, 2.38]}, "guest_off_its_site_Å": 0.43, "largest_move_of_a_host_atom_Å": 0.6, "the_cell's_moment_μB": 1, "moment_on_the_guest_μB": 0.06, "highest_filled_orbital": {"eV": 0.24, "percent_on_the_guest": 6}, "lowest_empty_orbital": {"eV": 2.51, "percent_on_the_guest": 7}}, "-3": {"nearest_atoms_Å": {"O": [2.18, 2.18, 2.18, 2.2, 2.31, 2.31]}, "guest_off_its_site_Å": 0.29, "largest_move_of_a_host_atom_Å": 0.49, "the_cell's_moment_μB": 0, "highest_filled_orbital": {"eV": 0.45, "percent_on_the_guest": 8}, "lowest_empty_orbital": {"eV": 5.05, "percent_on_the_guest": 0}}}}, "DD-RSH-CAM": {"moments_and_shares": "Hirshfeld's and Voronoi's, in our DFT code", "nearest_atoms_of_the_replaced_atom_Å": {"O": [1.87, 1.87, 1.87, 1.87, 1.92, 1.92]}, "by_charge": {"+3": {"nearest_atoms_Å": {"O": [2.25, 2.26, 2.28, 2.37, 2.41, 2.63, 2.78, 2.78]}, "guest_off_its_site_Å": 0.94, "largest_move_of_a_host_atom_Å": 1.43, "the_cell's_moment_μB": 2, "moment_on_the_guest_μB": 0.03, "highest_filled_orbital": {"eV": -0.08, "percent_on_the_guest": 0}, "lowest_empty_orbital": {"eV": 3.94, "percent_on_the_guest": 1}}, "+2": {"nearest_atoms_Å": {"O": [2.25, 2.27, 2.29, 2.33, 2.36, 2.71, 2.73, 2.74], "Ge": [2.8]}, "guest_off_its_site_Å": 0.88, "largest_move_of_a_host_atom_Å": 1.36, "the_cell's_moment_μB": 1, "moment_on_the_guest_μB": 0.02, "highest_filled_orbital": {"eV": -0.01, "percent_on_the_guest": 0}, "lowest_empty_orbital": {"eV": 4.98, "percent_on_the_guest": 3}}, "-1": {"nearest_atoms_Å": {"O": [2.15, 2.16, 2.18, 2.25, 2.34, 2.34]}, "guest_off_its_site_Å": 0.42, "largest_move_of_a_host_atom_Å": 0.55, "the_cell's_moment_μB": 2, "moment_on_the_guest_μB": 0.11, "highest_filled_orbital": {"eV": 0.05, "percent_on_the_guest": 0}, "lowest_empty_orbital": {"eV": 4.44, "percent_on_the_guest": 5}}, "-2": {"nearest_atoms_Å": {"O": [2.13, 2.19, 2.19, 2.23, 2.31, 2.36]}, "guest_off_its_site_Å": 0.37, "largest_move_of_a_host_atom_Å": 0.57, "the_cell's_moment_μB": 1, "moment_on_the_guest_μB": 0.06, "highest_filled_orbital": {"eV": 0.29, "percent_on_the_guest": 6}, "lowest_empty_orbital": {"eV": 4.7, "percent_on_the_guest": 7}}, "-3": {"nearest_atoms_Å": {"O": [2.19, 2.2, 2.21, 2.21, 2.28, 2.28]}, "guest_off_its_site_Å": 0.15, "largest_move_of_a_host_atom_Å": 0.44, "the_cell's_moment_μB": 0, "highest_filled_orbital": {"eV": 0.46, "percent_on_the_guest": 6}, "lowest_empty_orbital": {"eV": 6.58, "percent_on_the_guest": 0}}}}}, "structure": {"host": {"relaxed_in": "r²SCAN", "relaxed_by": "our DFT code", "cell": {"a": 4.412, "c": 2.87}, "sites": [["Ge", "2a", 0, 0, 0], ["O", "4f", 0.3061, 0.3061, 0]], "starting_structure": "a measured one from the Crystallography Open Database"}, "defect_in_r²SCAN": {"supercell_vectors_Å": [[0.0, 8.823, -5.74], [8.823, 0.0, -5.74], [-8.823, 0.0, -5.74]], "the_16_nearest_atoms_from_the_guest_by_charge_Å": {"+2, not settled": [["O", -0.41, 0.51, 2.11], ["O", -0.37, 1.39, -1.7], ["O", -0.83, -2.04, 0.46], ["O", 1.46, -1.35, -1.18], ["O", 2.1, -0.06, 1.09], ["O", 1.58, -1.07, 1.82], ["O", -2.54, 0.79, 0.48], ["O", -0.9, 2.57, 0.45], ["Ge", 0.68, -0.64, -2.6], ["Ge", -1.99, 1.77, -0.9], ["Ge", -1.71, 1.74, 1.95], ["O", -0.81, -1.8, -2.42], ["O", 1.91, 0.84, -2.48], ["Ge", -1.66, -2.75, -0.97], ["Ge", 0.42, -0.41, 3.33], ["O", -3.0, -1.36, -1.0]], "-2, not settled": [["O", -0.4, 0.98, -1.82], ["O", -1.0, -1.91, 0.11], ["O", -0.56, 0.76, 1.94], ["O", 1.93, 1.12, 0.09], ["O", 1.31, -1.18, -1.51], ["O", 1.29, -1.17, 1.64], ["O", -2.58, 1.03, 0.08], ["Ge", 0.49, -0.34, -2.84], ["O", -0.95, 2.77, 0.1], ["Ge", 0.42, -0.3, 2.95], ["Ge", -1.9, 2.02, -1.35], ["Ge", -1.81, 1.95, 1.59], ["O", -0.95, -1.61, -2.76], ["Ge", -1.81, -2.56, -1.32], ["Ge", -1.82, -2.55, 1.54], ["O", 1.84, 1.04, -2.82]], "-3, not settled": [["O", -0.64, 0.82, -1.91], ["O", -1.11, -1.87, 0.0], ["O", -0.62, 0.84, 1.9], ["O", 1.87, 1.16, 0.0], ["O", 1.24, -1.17, 1.61], ["O", 1.24, -1.17, -1.62], ["O", -2.69, 1.07, 0.0], ["Ge", 0.34, -0.27, 2.87], ["Ge", 0.34, -0.28, -2.88], ["O", -1.03, 2.79, 0.0], ["Ge", -1.9, 1.98, 1.48], ["Ge", -1.9, 1.97, -1.49], ["Ge", -1.9, -2.52, 1.43], ["Ge", -1.9, -2.52, -1.44], ["O", -1.04, -1.64, 2.87], ["O", -1.04, -1.64, -2.88]]}}}, "notes": {"on all the methods": ["Charges from +3 to −3 were calculated, in a supercell of 96 atoms whose images lie 10.5 Å apart. There, at one mean-value k-point, away from Γ, VASP relaxed 81 defect structures with PBEsol, and then, with r²SCAN, the best at each charge that the defect held. A relaxation stops, often at its first step in the second functional, once it is predicted to gain under 4 meV more in the first or 8 meV in the second (16 after its first step), and that gain is counted. One that runs out of steps may have up to 50 meV left. The size correction (after Kumagai and Oba) uses a static permittivity of 10.5 to 14.3 by axis. Of the structures in PBEsol, 36 began from random distortions, at charges of +2, +1, −1, −2 and −3, and 13 of these came to no usable end. Where PBEsol left other forms near the best there, the lowest few were relaxed in r²SCAN too. That stage found no clearly lower state that is counted.", "Only the nearest neighbours are listed, so longer bonds may be left out.", "Every value leaves out spin–orbit coupling, which in r²SCAN hardly changes the host's gap.", "The host was relaxed with its symmetry kept. On a coarser k-mesh that both codes took, VASP's gap with the supercell's PAW files differs from our DFT code's in HSE06 by −0.042 eV (−1.1%), and in DD-RSH-CAM by −0.134 eV (−2.6%). The conduction-band bottom is set by our DFT code's gap, so depths below it from VASP's cells would change by as much against VASP's own.", "DD-RSH-CAM's share of exact exchange comes from the electronic permittivity in r²SCAN, and wasn't made self-consistent. Fitted to the screening in the random-phase approximation on r²SCAN's bands, its inverse range is 1.53 Å⁻¹.", "The search can still miss a lower structure. In 91 settled defects of a random sample, twelve further random starting structures at each charge that they held lowered the least energy at some Fermi level by over 0.1 eV in 11, in r²SCAN's first supercell. The median of those falls was 0.4 eV (17% of the gap), and the largest 1.9 eV. Counting unstable charges too, 27 of 424 states fell by over 0.1 eV. This record's values include no such further random structures.", "To scale any error here, 0.1 eV is 2.7% of this crystal's gap in HSE06. The tests and other runs of ours that the methods' notes cite mostly used earlier builds of the programs."], "on r²SCAN": ["Aligned by the mean electrostatic potential, HSE06's valence-band top lies 0.94 eV below r²SCAN's, and its conduction-band bottom 0.34 eV above r²SCAN's, whose gap is 2.48 eV with the supercell's settings. Unless it is said below, a deep level stays put while those edges move, so its depth changes by that edge's shift.", "With r²SCAN, VASP also relaxed the states that are stable or nearly so in a larger supercell, of 234 atoms whose images lie 13.5 Å apart, and corrected them likewise. That changed their energies by −0.11 eV at +2, −0.17 eV at −2, −0.11 eV at −2 with the hole trapped and −0.23 eV at −3. The results include those changes, while the structures are the first cell's. Any other charge takes the change of the nearest one that was repeated without a trapped carrier. Counting from the valence-band top, the first cell alone gave (+2/−2) unsettled at 0.89 eV; (−2/−3) at 2.48 eV. A still larger cell might move (−2/−3) and the formation energy by up to as much again, either way.", "At the level (−2/−3) the hole is localised on a single O (one with 2 Ge and 1 K neighbours). Its energy is taken from the orbital that it empties, in the distorted cell with that orbital filled, since r²SCAN would spread it out, and moves with the valence-band top from r²SCAN to HSE06.", "At a charge of −3, it has 6 O at 2.17 to 2.35 Å, where Ge had 6 O at 1.88 to 1.91 Å, and lies 0.4 Å off the site. At a charge of +2, with one unpaired electron and 68% of the atoms' spin on two O, it has 6 O at 2.21 to 2.64 Å, where Ge had 6 O at 1.88 to 1.91 Å, and lies 0.8 Å off the site, and 2 O atoms have moved 1.1 to 1.2 Å off their sites, and two O have formed a bond of 1.36 Å. At a charge of −2 the defect has the localised hole. 64% of its orbital is on one O, with 15% on another O and 13% on one K nearby. The first O's 2 bonds to Ge, of 1.76 Å, lengthen by 0.13 Å, and its bond to K, of 2.17 Å, shortens by 0.07 Å. The O moves 0.34 Å out of the plane of those three.", "At a charge of −2 the defect can capture an electron from the conduction-band bottom, which frees 1.39 eV. The atoms then move, by 2.3 amu^½ Å in mass-weighted distance, and give 1.15 eV to phonons, so the emission peaks at 0.24 eV. That relaxation includes its change of −0.13 eV from the first supercell to the larger one in r²SCAN, since that cell changed the two charges' energies unequally. Of the first supercell's 1.28 eV, 0.32 eV is the correction for the cell's size, mostly for the ions' polarisation beyond it. The motion and its forces are only those within the cell. By the forces that set off that motion, the phonons' mean energy is 64 meV, and so the Huang–Rhys factor is 18. That makes the band 0.64 eV wide at half its height in the cold, and 0.70 eV at 300 K. The two states' parabolas cross 0.01 eV up, which is the classical barrier to capture without light. Any error in HSE06's gap passes into these energies. Stiff modes rule the phonons' mean energy, so the Huang–Rhys factor is a lower bound. By these energies so much of what the capture frees goes to phonons that it would hardly give light, so its peak and width are only for information. In our tests of an earlier version of this method in GaN, emission peaks were 0.15 to 0.9 eV too low, or 4 to 26% of its gap.", "These further numbers aren't settled. States at a charge of +1, 0 and −1 aren't counted, since this method can't put a further, loosely held hole on the same footing as the trapped first one. If they are counted, then by r²SCAN's own states, at +3, +2, +1, 0, −1, −2 and −3, without the trapped one, (0/−1) lies 0.21 eV inside the valence band, (+2/−1) lies 0.68 eV above the valence-band top, the metastable (+2/+1) lies 1.15 eV above the valence-band top and (−1/−2) lies 1.75 eV above the valence-band top.", "Whether a charge more positive than −1 is stable isn't known, since that turns on an energy that this method can't give.", "These numbers aren't settled, and are only for information. The charges that came out stable are +2, −2 and −3. With the Fermi level at the valence-band top, the formation energy came out at 9.77 eV at a charge of +2 and 13.08 eV or less at −1. A bound isn't a run's energy, but that of the next charge with a weakly bound carrier added. Counted from the valence-band top, the runs put the level (+2/−2) at 0.89 eV.", "O₂ is taken as no richer than at 1000 K and 1 bar, and all else is at 0 K.", "The supercell's shape and volume were held, and the strain around this K reaches its images, so the formation energies may be too high or too low.", "HSE06 often makes so wide a gap too narrow, by a few tenths of an eV or, in the widest, by over 2 eV, so levels may lie further from one edge or both than is given, and one just inside the true gap may be missed. The edges' error also passes into the formation energies of charged states, and of those with a shallow or localised carrier.", "The chemical potentials rest on energies at 0 K in r²SCAN, by our DFT code, of the elements, the host and any competing phases, each relaxed within its symmetry and searched for lower magnetic states in small cells. Those phases were picked from lists of known and predicted crystals by earlier calculations and learned potentials' estimates, so one may have been missed. Unmeasured cells that seem to be only the host with a little of the guest weren't counted.", "Between the charges +2 and −3 this K's Bader charge changes by only 0.04 e, so the carriers that make that difference probably lie mostly on the host's atoms."], "on HSE06": ["Our DFT code then relaxed the perfect cell and ten of the defect's structures in HSE06, on the same lattice. The perfect cell's atoms moved by up to 0.01 Å, which gained 0.04 eV, and the defect's structures were given the same moves beforehand. The valence-band top and the gap of 3.78 eV are HSE06's by our DFT code for the crystal's own cell, whose atoms were relaxed likewise, but on a k-mesh and with its symmetry kept. That widened the gap by 0.02 eV.", "At each structure's end our DFT code searched for a lower electronic state, with the net spin free. The atoms were held in that search, so it can miss a state that is lower only once they have moved. For the states that count it found none more than 0.03 eV lower.", "At a charge of −1 the defect was also relaxed from this hybrid's state at a charge of −2, with a further hole put on another O nearby, which gave the state that counts, whose gain on relaxing is from there. It takes the larger supercell's change at −2, whatever is said of its own charge. At a charge of 0 the defect was also relaxed from this hybrid's state at a charge of −1, with a further hole put on another O nearby, which gave the state that counts, whose gain on relaxing is from there. It takes the larger supercell's change at −1, whatever is said of its own charge.", "With r²SCAN, VASP also relaxed the states that are stable or nearly so in a larger supercell, of 234 atoms whose images lie 13.5 Å apart, and corrected them likewise. That changed their energies by −0.11 eV at +2, −0.11 eV at −2 and −0.23 eV at −3. HSE06 wasn't run in that cell, and its energies at those charges are given the same changes. A still larger cell might move a level by up to as much again, either way. Any other charge takes the change of the nearest one that was repeated without a trapped carrier. Where its own hole is spread and not trapped, that state takes the change of the one without it.", "As the Fermi level rises through the gap, the defect's charge goes from +2 to −1, then −2, then −3. (+2/−1) lies 0.90 eV above the valence-band top and 2.88 eV below the conduction-band bottom. It takes more than one electron at once (negative U), and there the charge +1 lies 0.83 eV higher and 0 lies 0.30 eV higher. (−1/−2) lies 1.53 eV above the valence-band top and 2.25 eV below the conduction-band bottom. (−2/−3) lies 1.76 eV above the valence-band top and 2.01 eV below the conduction-band bottom.", "Counting from the valence-band top, the study from r²SCAN's energies, in HSE06's gap of 3.76 eV on r²SCAN's structure, has (+2/−2) unsettled at 0.89 eV; (−2/−3) at 2.37 eV. That study's energy at a charge of −2 isn't plain r²SCAN's, whose self-interaction tends to spread a carrier. The trapped hole's energy is taken from its orbital, as calculated in the same structure without that carrier. Not all of that study's levels are settled.", "At a charge of −3, it has 6 O at 2.18 to 2.31 Å, where Ge had 6 O at 1.87 to 1.92 Å, and lies 0.3 Å off the site. At a charge of −2, with one unpaired electron and 69% of the atoms' spin on one O, it has 6 O at 2.12 to 2.38 Å, where Ge had 6 O at 1.87 to 1.92 Å, and lies 0.4 Å off the site. At a charge of −1, with two unpaired electrons and 67% of the atoms' spin on two O, it has 6 O at 2.16 to 2.35 Å, where Ge had 6 O at 1.87 to 1.92 Å, and lies 0.5 Å off the site. At a charge of +2, with one unpaired electron and 83% of the atoms' spin on two O, it has 7 O at 2.23 to 2.71 Å, where Ge had 6 O at 1.87 to 1.92 Å, and lies 0.9 Å off the site, and 2 O atoms have moved 1.2 to 1.3 Å off their sites, and two O have formed a bond of 1.29 Å.", "The defect's own relaxation in HSE06 gained 0.56 eV at +3, 0.22 eV at +2, 0.11 eV at +1, 0.93 eV at 0, 1.09 eV at −1, 0.40 eV at −2 and 0.10 eV at −3. With self-interaction taken out, the study in r²SCAN traps a hole 2.37 eV from the valence-band top, at a charge of −2. Methods can differ by half an eV or more on such a carrier, even on one structure.", "At a charge of −2 the defect can capture an electron from the conduction-band bottom, which frees 2.01 eV. The atoms then move, by 2.5 amu^½ Å in mass-weighted distance, and give 1.43 eV to phonons, so the emission peaks at 0.59 eV. That relaxation includes its change of −0.13 eV from the first supercell to the larger one in r²SCAN, since that cell changed the two charges' energies unequally. Of the first supercell's 1.56 eV, 0.34 eV is the correction for the cell's size, mostly for the ions' polarisation beyond it. The motion and its forces are only those within the cell. By the forces that set off that motion, the phonons' mean energy is 61 meV, and so the Huang–Rhys factor is 23. That makes the band 0.70 eV wide at half its height in the cold, and 0.77 eV at 300 K. The two states' parabolas cross 0.06 eV up, which is the classical barrier to capture without light. Any error in HSE06's gap passes into these energies. Stiff modes rule the phonons' mean energy, so the Huang–Rhys factor is a lower bound. By these energies so much of what the capture frees goes to phonons that it would hardly give light, so its peak and width are only for information. This hybrid's light, as it's calculated here, wasn't checked against measurement.", "The charge −2 is stable by only 0.11 eV, which is within this method's error, so it may not be stable at all. HSE06 often makes so wide a gap too narrow, by a few tenths of an eV or, in the widest, by over 2 eV, so levels may lie further from one edge or both than is given, and one just inside the true gap may be missed.", "The search can miss holes that are trapped on separate anions, and the hybrid was given a further start for them only where its notes say so, on one choice of atoms. So a state with several holes may lie lower than any here, by some tenths of an eV or more, which would move or add levels on the valence band's side.", "At a charge of +2, some of the holes are in a bond between the host's own O atoms. In HSE06 the lowest such bond that we found in the perfect crystal, calculated likewise, has its own level (+2/0) 0.55 eV below the valence-band top. To move two of the defect's holes into one far away would cost 3.19 eV at +2. The perfect crystal wasn't tried with several such bonds, which may attract each other, so a level at which a second one forms may still be the host's.", "A further hole began with its spin parallel to the others. "], "on DD-RSH-CAM": ["Our DFT code then relaxed the perfect cell and nine of the defect's structures in DD-RSH-CAM, on the same lattice. The perfect cell's atoms moved by up to 0.01 Å, which gained 0.12 eV, and the defect's structures were given the same moves beforehand. The valence-band top and the gap of 5.19 eV are DD-RSH-CAM's by our DFT code for the crystal's own cell, whose atoms were relaxed likewise, but on a k-mesh and with its symmetry kept. That widened the gap by 0.04 eV. DD-RSH-CAM's share of exact exchange falls from 100% at short range to 25% at long range, which is the inverse of the crystal's electronic permittivity, and is half way between at 0.3 Å.", "At each structure's end our DFT code searched for a lower electronic state, with the net spin free. The atoms were held in that search, so it can miss a state that is lower only once they have moved. For the states that count it found none more than 0.03 eV lower.", "At a charge of 0 the defect was also relaxed from this hybrid's state at a charge of −1, with a further hole put on another O nearby, which gave the state that counts, whose gain on relaxing is from there. It takes the larger supercell's change at −1, whatever is said of its own charge.", "With r²SCAN, VASP also relaxed the states that are stable or nearly so in a larger supercell, of 234 atoms whose images lie 13.5 Å apart, and corrected them likewise. That changed their energies by −0.11 eV at +2, −0.11 eV at −2 and −0.23 eV at −3. DD-RSH-CAM wasn't run in that cell, and its energies at those charges are given the same changes. A still larger cell might move a level by up to as much again, either way. Any other charge takes the change of the nearest one that was repeated without a trapped carrier. Where its own hole is spread and not trapped, that state takes the change of the one without it.", "As the Fermi level rises through the gap, the defect's charge goes from +3 to +2, then −1, then −2, then −3. (+3/+2) lies 1.09 eV above the valence-band top and 4.10 eV below the conduction-band bottom. (+2/−1) lies 1.81 eV above the valence-band top and 3.38 eV below the conduction-band bottom. It takes more than one electron at once (negative U), and there the charge +1 lies 0.89 eV higher and 0 lies 0.07 eV higher. (−1/−2) lies 2.73 eV above the valence-band top and 2.46 eV below the conduction-band bottom. (−2/−3) lies 2.85 eV above the valence-band top and 2.34 eV below the conduction-band bottom.", "Counting from the valence-band top, the study from r²SCAN's energies, in HSE06's gap of 3.8 eV, has (+2/−2) unsettled at 0.89 eV; (−2/−3) at 2.37 eV. That puts (−2/−3) 1.39 eV below HSE06's conduction-band bottom. That study's energy at a charge of −2 isn't plain r²SCAN's, whose self-interaction tends to spread a carrier. The trapped hole's energy is taken from its orbital, as calculated in the same structure without that carrier. Not all of that study's levels are settled.", "At a charge of −3, it has 6 O at 2.19 to 2.28 Å, where Ge had 6 O at 1.87 to 1.92 Å. At a charge of −2, with one unpaired electron and 78% of the atoms' spin on one O, it has 6 O at 2.13 to 2.36 Å, where Ge had 6 O at 1.87 to 1.92 Å, and lies 0.4 Å off the site. At a charge of −1, with two unpaired electrons and 78% of the atoms' spin on two O, it has 6 O at 2.15 to 2.34 Å, where Ge had 6 O at 1.87 to 1.92 Å, and lies 0.4 Å off the site. At a charge of +2, with one unpaired electron and 88% of the atoms' spin on two O, it has 7 O at 2.25 to 2.73 Å, where Ge had 6 O at 1.87 to 1.92 Å (of which 1 O is now 2.74 Å away), and lies 0.9 Å off the site, and 2 O atoms have moved 1.3 to 1.4 Å off their sites, and two O have formed a bond of 1.27 Å. At a charge of +3, with two unpaired electrons and 73% of the atoms' spin on two O, it has 6 O at 2.25 to 2.63 Å, where Ge had 6 O at 1.87 to 1.92 Å (of which 1 O is now 2.78 Å away), and lies 0.9 Å off the site, and 2 O atoms have moved 1.3 to 1.4 Å off their sites, and two O have formed a bond of 1.27 Å.", "The defect's own relaxation in DD-RSH-CAM gained 1.17 eV at +3, 0.50 eV at +2, 0.33 eV at +1, 0.97 eV at 0, 0.22 eV at −1, 0.72 eV at −2 and 0.23 eV at −3. With self-interaction taken out, the study in r²SCAN traps a hole 2.37 eV from the valence-band top, at a charge of −2. Methods can differ by half an eV or more on such a carrier, even on one structure.", "At a charge of −2 the defect can capture a hole from the valence-band top, which frees 2.73 eV. The atoms then move, by 2.5 amu^½ Å in mass-weighted distance, and give 1.46 eV to phonons, so the emission peaks at 1.27 eV. Of that relaxation, 0.33 eV is the correction for the cell's size, mostly for the ions' polarisation beyond it. The motion and its forces are only those within the cell. By the forces that set off that motion, the phonons' mean energy is 59 meV, and so the Huang–Rhys factor is 25. That makes the band 0.69 eV wide at half its height in the cold, and 0.76 eV at 300 K. The two states' parabolas cross 0.28 eV up, which is the classical barrier to capture without light. Any error in DD-RSH-CAM's gap passes into these energies. Stiff modes rule the phonons' mean energy, so the Huang–Rhys factor is a lower bound. This hybrid's light, as it's calculated here, wasn't checked against measurement.", "The charge −2 is stable by only 0.06 eV, which is within this method's error, so it may not be stable at all. In our tests on oxides of Zn, Cd or main-group metals, DD-RSH-CAM's gap was usually wider than the measured one, in nine of them by 0.7 eV on average. So this gap may be too wide, and levels may lie nearer one edge or both than is given.", "The search can miss holes that are trapped on separate anions, and the hybrid was given a further start for them only where its notes say so, on one choice of atoms. So a state with several holes may lie lower than any here, by some tenths of an eV or more, which would move or add levels on the valence band's side.", "At a charge of +3 or +2, some of the holes are in a bond between the host's own O atoms. In DD-RSH-CAM the lowest such bond that we found in the perfect crystal, calculated likewise, has its own level (+2/0) 0.50 eV above the valence-band top. To move two of the defect's holes into one far away would cost 2.81 eV at +3 (by that bond's energy in the first supercell) and 2.69 eV at +2. The perfect crystal wasn't tried with several such bonds, which may attract each other, so a level at which a second one forms may still be the host's.", "A further hole began with its spin parallel to the others. "]}, "run_times": ["HSE06 single point, with a search for lower states, in our DFT code, 2 runs (96 atoms): 311 to 514 s each on 8 vCPUs (AMD EPYC, Intel Xeon).", "HSE06 relaxation, with a search for lower states, in our DFT code, 12 runs (96 atoms): 208 to 3,607 s each on 8 vCPUs (AMD EPYC, Intel Xeon).", "HSE06 band edges of the host in our DFT code (6 atoms): 5 s on 16 vCPUs (AMD EPYC).", "HSE06 relaxation of the host's own cell in our DFT code (6 atoms): 18 s on 8 vCPUs (AMD EPYC).", "HSE06 band edges of the host in our DFT code (6 atoms): 11 s on 8 vCPUs (AMD EPYC).", "DD-RSH-CAM single point, with a search for lower states, in our DFT code, 2 runs (96 atoms): 430 to 3,849 s each on 8 vCPUs (AMD EPYC, Intel Xeon).", "DD-RSH-CAM relaxation, with a search for lower states, in our DFT code, 11 runs (96 atoms): 293 to 6,254 s each on 8 vCPUs (AMD EPYC, Intel Xeon).", "DD-RSH-CAM band edges of the host in our DFT code (6 atoms): 8 s on 16 vCPUs (AMD EPYC).", "DD-RSH-CAM relaxation of the host's own cell in our DFT code (6 atoms): 23 s on 8 vCPUs (AMD EPYC).", "DD-RSH-CAM band edges of the host in our DFT code (6 atoms): 26 s on 8 vCPUs (AMD EPYC).", "HSE06 single point of a reference in our DFT code, 2 runs (1 to 2 atoms): 16 to 20 s each on 8 vCPUs (AMD EPYC).", "r²SCAN single point, with a search for lower states, in our DFT code, 4 runs (96 atoms): 43 to 211 s each on 8 vCPUs (AMD EPYC, Intel Xeon).", "r²SCAN single point of a reference in our DFT code, 2 runs (1 to 2 atoms): 4 s each on 8 vCPUs (AMD EPYC)."]}